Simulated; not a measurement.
{"formula": "AuScSnSe3", "space_group": "Pnma", "property": "spin–orbit splittings at the band edges", "method": {"name": "r²SCAN with spin–orbit coupling", "program": "dft", "known_error": "In our tests on 11 semiconductors with no atom heavier than tellurium, r²SCAN's split-off energies were typically 5% under the measured ones (in Carrier and Wei, arXiv:cond-mat/0403409), while its gaps are usually too narrow, and its spin splittings have had only one test against measurement (Sakano et al., arXiv:1205.3005)."}, "notes": ["The bands, and so the gap, were made self-consistent with spin–orbit coupling, with no atom moved.", "The crystal has an inversion, which with time reversal keeps every level twofold, so no band's spins are split.", "Coordinates of k are in the reciprocal axes of the conventional cell."], "caution": "The crystal's structure or ground state is in some doubt; see the notes after the results.", "structure": {"cell": {"a": 9.933, "b": 3.944, "c": 14.988}, "sites": [["Au", "4c", 0.1865, 0.25, 0.1498], ["Sc", "4c", 0.161, 0.25, 0.4618], ["Sn", "4c", 0.0136, 0.25, 0.7978], ["Se", "4c", 0.1595, 0.25, 0.9893], ["Se", "4c", 0.2894, 0.25, 0.2972], ["Se", "4c", 0.5028, 0.25, 0.8924]], "relaxed_in": "r²SCAN+rVV10", "starting_structure": "a calculated one from the Open Quantum Materials Database"}, "values": {"r²SCAN_gap_without_the_coupling_eV": 0.1, "r²SCAN_gap_with_the_coupling_eV": 0.06, "valence_top_at": "near k = (0.1, 0, 0)", "conduction_bottom_at": "near k = (0, 0.45, 0)", "valence_spin_splitting_meV": 0, "valence_spin_splitting_coefficient_α_eV_Å": 0, "conduction_spin_splitting_meV": 0, "conduction_spin_splitting_coefficient_α_eV_Å": 0}, "ground_state": {"method": "r²SCAN+rVV10", "program": "dft", "energy_above_hull_meV_per_atom": 46, "magnetic_order": "none"}, "notes_on_the_results": {"notes": ["Without the coupling, neither edge is a threefold level that lies clear of the other bands, so no split-off energy is given.", "The remaining notes are on the crystal's structure and ground state.", "In r²SCAN+rVV10, a gap as narrow as this crystal's is often half the real one, or less."]}, "run_times": {"this_property": ["r²SCAN single point (24 atoms, 20 k-points): 35 s on 4 vCPUs (Intel Xeon).", "r²SCAN single point (24 atoms, 72 k-points): 49 s on 16 vCPUs (Intel Xeon).", "r²SCAN single point with band energies, 4 runs (24 atoms, 48 k-points): from 23 s (bands at 78 k-points) to 47 s (bands at 32 k-points) on 16 vCPUs, summing to 2.4 min.", "r²SCAN+SOC single point with band energies (24 atoms, 36 k-points, with a search for the band edges over many further k-points): 72 s on 16 vCPUs (Intel Xeon).", "Together these used 72 vCPU-minutes."]}}